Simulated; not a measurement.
{"reaction": "[Ge(C₆H₄O₂)(OH)₃]⁻ + C₆H₆O₂ ⇌ [Ge(C₆H₄O₂)₂(OH)(H₂O)]⁻ + H₂O", "what": "Exchange of hydroxide, oxide or water for C₆H₆O₂, to give Ge(IV) with 2 × catecholate, at a net charge of −1", "ligand": {"name": "catecholate", "as_a_neutral_molecule": "C₆H₆O₂", "SMILES_without_its_movable_protons,_and_with_its_donors_numbered": "[O-:1]c1ccccc1[O-:2]"}, "about": "An equilibrium in water at 25 °C and infinite dilution, of the sort that decides what wet etches, cleans and polishes dissolve and keep in solution. A complex here has one central atom, and is given in its lowest form found, with whatever number of bound waters that has. Ions and ligands are crossed to fill series, so many of these species would really precipitate, polymerise or react further, or form too slowly to be seen, and none of that is considered.", "series": ["Exchange of hydroxide, oxide or water for C₆H₆O₂, to give M(IV) with 2 × catecholate, at a net charge of −1", "Exchange of hydroxide, oxide or water for L, with a charge of 0, to give Ge(IV) with 2 × L, at a net charge of −1", "Exchange of hydroxide, oxide or water for C₆H₆O₂, to give Ge(IV) with n × catecholate, at a net charge of −1", "Exchange of hydroxide, oxide or water for C₆H₆O₂, to give Ge(IV) with 2 × catecholate, at a net charge of q"], "method": {"solvent": "There are two models of the water, both inside a continuum. The fuller one gives each solute 12 explicit outer waters, beyond any that are bound to its centre. The other has no outer waters. The continuum has no hydrogen bonds, and hydrates small or highly charged ions too weakly, so without outer waters a reaction that neutralises charge is often too favourable by many powers of ten.", "structures": "The learned potential OrbMol-v2, with a cheap continuum and corrections from DFT, searched the number of bound waters, the donors, the protons' places, the shape and the conformation. The lowest forms were then relaxed in B3LYP-D4 by PySCF, in C-PCM water with SMD's radii, with def2-SVP on H to F, def2-TZVP on heavier atoms (less the main groups' f functions), and diffuse functions on N, chalcogens and halogens. They were ranked by their free energy in ωB97M-V, the main method, less 8 kJ/mol for each bound water, which is our estimate of its gain from outer waters. The lowest was given outer waters, as were any close second and any likely form with one or two more bound waters, which may last only among outer ones. The lowest of those was then taken, by that method and the potential's vibrations, or by DFT's own where those were in doubt. It's used in every method. The model with no outer waters uses the form from which that cluster was begun, which needn't be its own lowest. Except under its clusters, a species is described below as it is with no outer waters.", "outer_waters": "The learned potential searched about 250 arrangements of the outer waters on that form, and B3LYP-D4 relaxed the whole of the likeliest cluster in which the solute keeps its protons and ligands. Its vibrations are from one-sided differences of DFT's forces, less the potential's estimate of their anharmonic error. A solute X has the chemical potential of X(H₂O)₁₂, less that of (H₂O)₁₂ at a twelfth of the liquid's concentration. One minimum so stands for the liquid's many arrangements. Bound waters may come off as it relaxes, which leaves more than 12 outer ones, and those further ones are subtracted at water's own chemical potential. The solute's conformation isn't searched again among the waters, so it may keep an inner hydrogen bond that they would really open. A free ligand, or an ion with only water's ligands, usually has the mean of two or three independent searches. Any CCSD(T) value with outer waters is ωB97M-V's, plus what CCSD(T) changes in the reaction without them, in which each proton is for this counted as H₃O⁺ less H₂O. There is none if a species has another form among the waters.", "free_energies": "All methods share the terms for nuclear motion: a rigid rotor with B3LYP-D4's unscaled harmonic vibrations, from differences of its forces, with Grimme's free-rotor entropy for modes under about 100 cm⁻¹. Small imaginary wavenumbers, which waters' nearly free turns often give, count as real. The terms include the spin's multiplicity and the symmetry number, which for a complex and its clusters is that of its donors on the nearest ideal polyhedron, halved if it's chiral and its ligand isn't. A linear complex has the whole molecule's, if that is larger. Other forms, conformers and orbital degeneracy aren't counted. Solutes are at 1 mol/L, and water is the pure liquid.", "energies": "Final energies are single points by PySCF, in the def2-TZVPD basis with density fitting, in SMD's continuum of water at 25 °C, with SMD18's radii for Br and I and at least 2 Å for each metal. Elements past Kr have def2's scalar-relativistic core potentials, and there is no other relativity, no spin–orbit coupling and no counterpoise correction. The second continuum is C-PCM, with 1.2 times the van der Waals radii (1.32 Å for H, and at least 2.4 Å for metals) and no surface tensions. The values in a vacuum are on the same structures. There most ions with two or more negative charges don't bind their last electrons, which only the basis holds in.", "water": "With outer waters, a water molecule's chemical potential is the step from (H₂O)₁₂ to (H₂O)₁₃, by the means of about 16 searches of each. Without them, it's that of one molecule in the continuum, at 55.34 mol/L.", "properties": "Charges, spins and Wiberg's bond orders are of ωB97M-V's orbitals in SMD, in intrinsic atomic orbitals that are built on the free atoms' Hartree–Fock orbitals. The frontier levels are that calculation's too, where the lowest empty one is often a diffuse state, and the dipole is about the centre of mass.", "tests": "Of 464 species that were searched again with twice the starts, 13 came out over 14 kJ/mol lower with outer waters, which is 2.5 powers of ten in a constant, and 13 as much higher. The largest fall was 25 kJ/mol. Of 925 searches of outer waters on ions that had several, 1 ended over 25 kJ/mol above their middle one, or the lower of two. Such a stray is left out, but wouldn't be noticed in a complex with a ligand, which nearly always has only one. In 189 reactions with no outer waters, ωB97M-V/def2-QZVPPD was 2.9 kJ/mol from the main method on average (4.2% of their free energies' mean size). In 189 reactions with no outer waters, ωB97M-V by Psi4 was 0.9 kJ/mol from the main method on average (1.3% of their free energies' mean size).", "runs": "The runs below include those on rival forms, whose warnings needn't apply to the forms that are used."}, "results": [{"model": "with 12 outer waters", "equation": "[Ge(C₆H₄O₂)(OH)₃]⁻ + C₆H₆O₂ ⇌ [Ge(C₆H₄O₂)₂(OH)(H₂O)]⁻ + H₂O", "known_error": "We found too few measured constants of this sort to check it. As a rough guide, this is the check of our binding constants. Against 553 binding constants that were measured, or follow from measured constants, ωB97M-V's values with 12 outer waters were 2.5 powers of ten off on average (50% of their mean size), with a mean error of +1.8.", "scatter": "Independent searches of one solute's outer waters scatter by about 6 kJ/mol, which here is a standard deviation of about 1.5 in the value.", "log₁₀ K of exchange": {"ωB97M-V": 7.1, "PBE0-D3(BJ)": 7.2, "r²SCAN-D4": 7.6}, "agreement": "The 3 methods agree in sign, and span 0.5, or 7% of ωB97M-V's value. They share the structures and the model of the water, whose errors aren't in that spread."}, {"model": "with no outer waters", "equation": "[Ge(C₆H₄O₂)(OH)₃]⁻ + C₆H₆O₂ ⇌ [Ge(C₆H₄O₂)₂(OH)(H₂O)]⁻ + H₂O", "known_error": "We found too few measured constants of this sort to check it. As a rough guide, this is the check of our binding constants. Against 553 binding constants that were measured, or follow from measured constants, ωB97M-V's values with no outer waters were 9.3 powers of ten off on average (185% of their mean size), with a mean error of +9.3.", "log₁₀ K of exchange": {"ωB97M-V": 1.4, "PBE0-D3(BJ)": 0.7, "r²SCAN-D4": 2.0, "LC-ωPBE-D3(BJ)": 0.8}, "agreement": "The 4 methods agree in sign, and span 1.3, or 93% of ωB97M-V's value. They share the structures and the model of the water, whose errors aren't in that spread.", "in_another_continuum": {"ωB97M-V in C-PCM": 1.5}}], "free_energy's_parts_kJ_per_mol": {"ωB97M-V energy in a vacuum": -21.7, "ωB97M-V SMD solvation": -6.1, "B3LYP-D4 nuclear motion, with spin and symmetry": 19.5, "total with no outer waters": -8.2, "ωB97M-V change to the model with outer waters": -32.0, "total with 12 outer waters": -40.3}, "species": [{"species": "[Ge(C₆H₄O₂)(OH)₃]⁻", "spin": "singlet", "coordination_number": 5, "shape": "trigonal bipyramidal", "opposite_each_other": ["OH and phenolic O of C₆H₄O₂"], "bonds_to_the_centre": [{"donor": "phenolic O of C₆H₄O₂", "B3LYP-D4_lengths_Å": [1.87, 1.947], "ωB97M-V_bond_orders": [0.6, 0.5]}, {"donor": "OH", "B3LYP-D4_lengths_Å": [1.811, 1.816, 1.851], "ωB97M-V_bond_orders": [0.71, 0.7, 0.64]}], "ωB97M-V_charges_e": {"Ge": 1.7, "C₆H₄O₂": -1.17, "OH, on average": -0.51}, "most_positive_proton": {"on": "O", "ωB97M-V_charge_e": 0.401, "B3LYP-D4_bond_length_Å": 0.97}, "ωB97M-V_levels_eV": {"highest filled": -7.762, "lowest empty": 0.748}, "ωB97M-V_dipole_D": 4.52, "ωB97M-V_SMD_solvation_energy_kJ_per_mol": -251.0, "B3LYP-D4_zero_point_energy_kJ_per_mol": 337.0, "symmetry_number": 1, "searched": {"relaxations by the learned potential": 176, "constitutions ranked by DFT": 14, "forms that DFT began to relax": 9}, "its_clusters_with_outer_waters": [{"hydrogen_bonds_given_to_the_outer_waters": 3, "hydrogen_bonds_taken_from_them": 7, "ωB97M-V_charge_on_them_e": -0.27, "B3LYP-D4_bonds_to_the_centre_Å": {"phenolic O of C₆H₄O₂": [1.872, 1.954], "OH": [1.799, 1.812, 1.856]}, "ωB97M-V_chemical_potential_less_that_with_no_outer_waters_kJ_per_mol": 2.6}]}, {"species": "C₆H₆O₂", "spin": "singlet", "the_ligands'_movable_protons_are_on": {"phenolic O": 2}, "most_positive_proton": {"on": "O", "ωB97M-V_charge_e": 0.426, "B3LYP-D4_bond_length_Å": 0.97}, "ωB97M-V_most_negative_donor's_charge_e": -0.57, "ωB97M-V_levels_eV": {"highest filled": -8.312, "lowest empty": 1.026}, "ωB97M-V_dipole_D": 3.54, "ωB97M-V_SMD_solvation_energy_kJ_per_mol": -33.1, "B3LYP-D4_zero_point_energy_kJ_per_mol": 284.4, "symmetry_number": 1, "searched": {"relaxations by the learned potential": 132, "constitutions ranked by DFT": 1, "forms that DFT began to relax": 2}, "its_clusters_with_outer_waters": [{"hydrogen_bonds_given_to_the_outer_waters": 2, "hydrogen_bonds_taken_from_them": 3, "ωB97M-V_charge_on_them_e": 0.05, "ωB97M-V_chemical_potential_less_that_with_no_outer_waters_kJ_per_mol": 5.6}, {"hydrogen_bonds_given_to_the_outer_waters": 2, "hydrogen_bonds_taken_from_them": 3, "ωB97M-V_charge_on_them_e": 0.03, "ωB97M-V_chemical_potential_less_that_with_no_outer_waters_kJ_per_mol": 10.7}, {"hydrogen_bonds_given_to_the_outer_waters": 2, "hydrogen_bonds_taken_from_them": 3, "ωB97M-V_charge_on_them_e": 0.04, "ωB97M-V_chemical_potential_less_that_with_no_outer_waters_kJ_per_mol": 4.7}]}, {"species": "[Ge(C₆H₄O₂)₂(OH)(H₂O)]⁻", "spin": "singlet", "coordination_number": 6, "shape": "octahedral", "opposite_each_other": ["H₂O and phenolic O of C₆H₄O₂", "OH and phenolic O of C₆H₄O₂", "phenolic O of C₆H₄O₂ and phenolic O of C₆H₄O₂"], "bonds_to_the_centre": [{"donor": "phenolic O of C₆H₄O₂", "B3LYP-D4_lengths_Å": [1.89, 1.891, 1.892, 1.91], "ωB97M-V_bond_orders": [0.55, 0.55, 0.56, 0.54]}, {"donor": "OH", "B3LYP-D4_lengths_Å": [1.836], "ωB97M-V_bond_orders": [0.66]}, {"donor": "H₂O", "B3LYP-D4_lengths_Å": [2.175], "ωB97M-V_bond_orders": [0.28]}], "ωB97M-V_charges_e": {"Ge": 1.67, "C₆H₄O₂, on average": -1.17, "OH": -0.52, "H₂O": 0.19}, "most_positive_proton": {"on": "O", "ωB97M-V_charge_e": 0.437, "B3LYP-D4_bond_length_Å": 0.972}, "ωB97M-V_levels_eV": {"highest filled": -7.733, "lowest empty": 0.783}, "ωB97M-V_dipole_D": 5.51, "ωB97M-V_SMD_solvation_energy_kJ_per_mol": -259.3, "B3LYP-D4_zero_point_energy_kJ_per_mol": 560.2, "symmetry_number": 0.5, "searched": {"relaxations by the learned potential": 264, "constitutions ranked by DFT": 16, "forms that DFT began to relax": 9}, "other_forms": [{"form": "[Ge(C₆H₄O₂)₂(OH)]⁻", "spin": "singlet", "shape": "trigonal bipyramidal", "donors": {"phenolic O of C₆H₄O₂": 4, "OH": 1}, "free_energy_above_it_with_no_outer_waters_kJ_per_mol": {"ωB97M-V": -20.2, "PBE0-D3(BJ)": -25.6, "r²SCAN-D4": -16.5, "LC-ωPBE-D3(BJ)": -27.2}}, {"form": "[Ge(C₆H₄O₂)(C₆H₅O₂)(OH)₂]⁻", "spin": "singlet", "shape": "trigonal bipyramidal", "donors": {"phenolic O of C₆H₄O₂": 2, "phenolic O of C₆H₅O₂": 1, "OH": 2}, "the_ligands'_movable_protons_are_on": {"phenolic O": 1}, "free_energy_above_it_with_no_outer_waters_kJ_per_mol": {"ωB97M-V": 10.5, "PBE0-D3(BJ)": 6.0, "r²SCAN-D4": 13.6, "LC-ωPBE-D3(BJ)": 7.1}}], "B3LYP-D4_harmonic_wavenumbers_cm⁻¹": "23 42 88 101 116 132 180 189 203 219 228 242 259 265 281 294 306 338 350 351 465 466 490 546 562 571 576 580 582 600 630 647 653 658 661 756 756 757 758 812 821 870 870 872 877 917 946 946 988 989 1038 1039 1107 1108 1144 1145 1218 1229 1273 1286 1289 1291 1373 1378 1482 1483 1512 1517 1555 1629 1632 1640 1641 3172 3172 3180 3181 3188 3188 3195 3196 3732 3799 3812", "B3LYP-D4_atoms_Å": "Ge 0.000 0.000 0.000; O 0.652 -1.601 -0.812; C 1.923 -1.858 -0.439; C 2.660 -2.962 -0.868; C 3.980 -3.129 -0.416; C 4.554 -2.198 0.454; C 3.817 -1.083 0.888; C 2.506 -0.915 0.443; O 1.713 0.121 0.795; H 2.201 -3.683 -1.549; H 4.557 -3.995 -0.751; H 5.581 -2.333 0.803; H 4.253 -0.347 1.568; O -0.822 -0.856 1.471; C -2.097 -1.192 1.165; C -2.961 -1.845 2.043; C -4.269 -2.151 1.630; C -4.703 -1.805 0.347; C -3.837 -1.147 -0.542; C -2.539 -0.840 -0.137; O -1.636 -0.207 -0.924; H -2.609 -2.110 3.043; H -4.945 -2.662 2.320; H -5.721 -2.045 0.029; H -4.164 -0.871 -1.548; O -0.376 1.744 0.434; O 0.775 0.855 -1.844; H 0.389 2.148 0.870; H 0.311 1.670 -2.098; H 0.706 0.253 -2.605", "forms_compared_with_outer_waters": {"about": "Each is from its own search, and as DFT left it. Their free energies are by ωB97M-V and the learned potential's vibrations, and are unsure by about 10 kJ/mol. ", "forms": [{"form": "[Ge(C₆H₄O₂)₂(OH)(H₂O)]⁻", "spin": "singlet", "shape": "octahedral", "donors": {"phenolic O of C₆H₄O₂": 4, "OH": 1, "H₂O": 1}, "free_energy_kJ_per_mol": 0}, {"form": "[Ge(C₆H₄O₂)₂(OH)]⁻", "spin": "singlet", "shape": "trigonal bipyramidal", "donors": {"phenolic O of C₆H₄O₂": 4, "OH": 1}, "free_energy_kJ_per_mol": 5}]}, "its_clusters_with_outer_waters": [{"hydrogen_bonds_given_to_the_outer_waters": 3, "hydrogen_bonds_taken_from_them": 6, "ωB97M-V_charge_on_them_e": -0.17, "B3LYP-D4_bonds_to_the_centre_Å": {"phenolic O of C₆H₄O₂": [1.897, 1.898, 1.92, 1.924], "OH": [1.851], "H₂O": [2.012]}, "ωB97M-V_chemical_potential_less_that_with_no_outer_waters_kJ_per_mol": -31.5}], "the_first_cluster's_B3LYP-D4_atoms_Å": "Ge 0.000 0.000 0.000; O 0.495 -1.814 -0.410; C 1.768 -2.076 -0.047; C 2.411 -3.295 -0.261; C 3.742 -3.452 0.158; C 4.419 -2.397 0.777; C 3.775 -1.167 0.990; C 2.453 -1.010 0.580; O 1.740 0.133 0.743; H 1.871 -4.110 -0.748; H 4.248 -4.406 -0.007; H 5.456 -2.524 1.099; H 4.293 -0.334 1.471; O -0.803 -0.526 1.662; C -2.099 -0.869 1.479; C -2.944 -1.299 2.503; C -4.279 -1.622 2.208; C -4.760 -1.515 0.901; C -3.915 -1.081 -0.133; C -2.590 -0.758 0.155; O -1.705 -0.322 -0.770; H -2.555 -1.381 3.520; H -4.939 -1.960 3.010; H -5.799 -1.767 0.676; H -4.278 -0.988 -1.159; O -0.352 1.806 0.204; O 0.696 0.412 -1.842; H 0.283 2.305 0.762; H 0.320 1.265 -2.200; H 0.536 -0.309 -2.534; O -2.834 1.255 -2.718; H -3.468 1.760 -2.159; H -2.426 0.621 -2.084; O 2.203 1.359 3.162; H 2.108 0.881 2.305; H 1.349 1.160 3.617; O -2.759 2.386 1.231; H -3.085 1.559 1.620; H -1.883 2.139 0.819; O -1.373 -3.728 -0.737; H -0.670 -3.051 -0.560; H -2.049 -3.559 -0.063; O -1.273 3.461 3.338; H -0.431 3.617 2.851; H -1.900 3.165 2.638; O -0.530 2.737 -2.378; H -1.392 2.323 -2.629; H -0.540 2.679 -1.395; O -4.454 2.652 -0.933; H -3.862 2.613 -0.142; H -4.537 3.595 -1.139; O -2.153 -2.481 -3.056; H -1.938 -2.980 -2.228; H -2.602 -1.684 -2.735; O 1.100 3.487 1.916; H 1.703 4.192 1.637; H 1.647 2.827 2.418; O -0.382 0.845 4.023; H -0.756 1.739 3.865; H -0.556 0.352 3.187; O -2.160 5.735 4.610; H -1.845 4.936 4.121; H -2.289 6.407 3.925; O 0.306 -1.457 -3.633; H -0.597 -1.843 -3.478; H 0.281 -1.097 -4.532"}], "run_times": ["a search by a learned potential (OrbMol-v2, with a cheap continuum), with single points and forces by B3LYP-D4 in C-PCM water in PySCF (25 atoms): 551 s on 8 vCPUs (Intel Xeon).", "relaxation of the likeliest forms by B3LYP-D4 in C-PCM water, in PySCF (25 atoms): 619 s on 8 vCPUs (AMD EPYC).", "a search by a learned potential (OrbMol-v2, with a cheap continuum), with single points by B3LYP-D4 in C-PCM water in PySCF, 2 runs (3 to 14 atoms): 18 to 140 s each on 8 vCPUs (AMD EPYC).", "relaxation of the likeliest forms by B3LYP-D4 in C-PCM water, in PySCF, 2 runs (3 to 14 atoms): 17 to 51 s each on 4 vCPUs (AMD EPYC).", "vibrations by B3LYP-D4 in C-PCM water, in PySCF, 2 runs (3 to 14 atoms): 5 to 352 s each on 4 vCPUs (AMD EPYC).", "def2-TZVPD single points in PySCF, in four functionals in SMD water, and in ωB97M-V also in C-PCM and a vacuum, 7 runs (3 to 22 atoms): 11 to 749 s each on 4 vCPUs (AMD EPYC, Intel Xeon).", "vibrations by B3LYP-D4 in C-PCM water, in PySCF, 4 runs (19 to 30 atoms): 378 to 1,714 s each on 16 vCPUs (AMD EPYC, Intel Xeon).", "a search for forms with more bound waters by a learned potential (OrbMol-v2, with a cheap continuum), with single points by B3LYP-D4 in C-PCM water in PySCF (22 atoms): 59 s on 8 vCPUs (Intel Xeon).", "a search of outer waters by a learned potential (OrbMol-v2, with a cheap continuum), 6 runs (50 to 66 atoms): 992 to 1,680 s each on 32 vCPUs (AMD EPYC).", "relaxation with outer waters by B3LYP-D4 in C-PCM water, in PySCF, 4 runs (50 to 55 atoms): 470 to 1,004 s each on 16 vCPUs (AMD EPYC, Intel Xeon).", "vibrations with outer waters by B3LYP-D4 in C-PCM water, in PySCF, 12 runs (50 to 66 atoms): 1,084 to 7,671 s each on 32 vCPUs (AMD EPYC, Intel Xeon).", "def2-TZVPD single points in PySCF, in three functionals in SMD water (55 atoms): 921 s on 32 vCPUs (AMD EPYC).", "def2-TZVPD single points in PySCF, in three functionals in SMD water, 3 runs (50 atoms): 753 to 996 s each on 16 vCPUs (AMD EPYC, Intel Xeon).", "a search by a learned potential (OrbMol-v2, with a cheap continuum), with single points and forces by B3LYP-D4 in C-PCM water in PySCF (36 atoms): 1,227 s on 16 vCPUs (AMD EPYC).", "relaxation of the likeliest forms by B3LYP-D4 in C-PCM water, in PySCF (33 atoms): 1,013 s on 16 vCPUs (AMD EPYC).", "def2-TZVPD single points in PySCF, in four functionals in SMD water, and in ωB97M-V also in C-PCM and a vacuum, 3 runs (27 to 30 atoms): 843 to 1,415 s each on 8 vCPUs (AMD EPYC, Intel Xeon).", "def2-TZVPD single points in PySCF, in four functionals in SMD water, and in ωB97M-V also in C-PCM and a vacuum (33 atoms): 728 s on 16 vCPUs (AMD EPYC).", "relaxation with outer waters by B3LYP-D4 in C-PCM water, in PySCF, 2 runs (63 to 66 atoms): 1,680 to 1,895 s each on 32 vCPUs (AMD EPYC, Intel Xeon).", "def2-TZVPD single points in PySCF, in three functionals in SMD water, 2 runs (63 to 66 atoms): 1,058 to 1,222 s each on 60 vCPUs (Intel Xeon)."]}